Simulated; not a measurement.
{"formula": "Zr4RhCu", "space_group": "Cmmm", "property": "relaxed structure and formation energy", "method": {"name": "r²SCAN", "program": "dft", "known_error": "On alloys and other crystals with few anions or none in our tests, it missed measured formation enthalpies by 0.05 eV per atom and volumes by 1.5% on average. Its competing phases and elements may have used any of our builds. Put on one zero, their energies agreed within 0.13 meV per atom in nine of ten, but about one magnetic run in fifty ended in another state."}, "notes": ["A learned potential took the relaxation's first steps, and DFT finished it. No distortion of lower symmetry was looked for, except any that an order of spins or orbitals brings, so the crystal may be unstable against one.", "The hull is built from a list of measured and predicted phases of these elements, in the same method. Most of those were relaxed by a learned potential and then loosely by DFT, which in a few left the potential's cell as it was.", "In our tests the cohesive energies of 22 transition metals missed by 0.4 eV per atom on average, and a compound carries its elements' errors in proportion.", "The states at the Fermi level are averaged over about 0.1 eV.", "A label such as Zr1 counts that element's sites, in the structure's order.", "The formation energy is relative to ω-Zr (lower in r²SCAN than its usual form), fcc Rh and fcc Cu."], "structure": {"cell": {"a": 4.627, "b": 10.783, "c": 4.641}, "sites": [["Zr", "4i", 0, 0.3466, 0], ["Zr", "4j", 0, 0.1538, 0.5], ["Rh", "2a", 0, 0, 0], ["Cu", "2c", 0.5, 0, 0.5]], "relaxed_in": "r²SCAN", "before_relaxation": {"source": "a calculated one from the Open Quantum Materials Database", "space_group": "Cmmm", "cell": {"a": 4.658, "b": 10.791, "c": 4.664}, "sites": [["Zr", "4i", 0, 0.3459, 0], ["Zr", "4j", 0, 0.1543, 0.5], ["Rh", "2a", 0, 0, 0], ["Cu", "2c", 0.5, 0, 0.5]]}}, "values": {"formation_energy_eV_per_atom": -0.362, "energy_above_hull_meV_per_atom": 15, "cohesive_energy_eV_per_atom": 5.71, "band_gap_eV": 0.0, "states_at_fermi_level_per_eV_per_atom": 0.49, "unenhanced_sommerfeld_coefficient_mJ_per_K2_per_mol_of_atoms": 1.15, "density_g_per_cm3": 7.62, "volume_Å3_per_atom": 19.3, "magnetic_order": "none", "dimensions_of_bonding": 3, "is_polar": false, "nearest_neighbours_Å": {"Zr–Rh": 2.84, "Zr–Cu": 2.85}, "neighbours": {"Zr1": "2 Rh at 2.84 Å, 2 Cu at 2.85 Å and 9 Zr at 3.11 to 3.31 Å", "Zr2": "2 Cu at 2.85 Å, 2 Rh at 2.85 Å and 9 Zr at 3.11 to 3.32 Å", "Rh": "8 Zr (4 at 2.84 and 4 at 2.85 Å) and 4 Cu at 3.28 Å", "Cu": "8 Zr at 2.85 Å and 4 Rh at 3.28 Å"}, "lowest_mixture_of_other_formulas": [{"formula": "Zr7Rh3", "space_group": "P6_3mc", "share_of_atoms": 0.476, "formation_energy_eV_per_atom": -0.532, "structure_is_from": "Alexandria"}, {"formula": "Zr2Cu", "space_group": "I4/mmm", "share_of_atoms": 0.429, "formation_energy_eV_per_atom": -0.128, "structure_is_from": "the Materials Project"}, {"formula": "Zr2RhCu", "space_group": "P2_1/m", "share_of_atoms": 0.095, "formation_energy_eV_per_atom": -0.532, "structure_is_from": "Alexandria"}], "energy_above_that_mixture_meV_per_atom": -4}, "notes_on_the_results": {"notes": ["The crystal lies 15 meV per atom above another structure of this formula, one from our own calculations in space group P4/nbm. That structure has a formation energy of −0.377 eV per atom and 19.2 Å³ per atom, and is listed with 12 atoms in its primitive cell. On its own mesh of k-points, that structure's gap is zero in r²SCAN.", "The relaxed crystal is itself among the listed phases, one from OQMD.", "No lower state came from starting with parallel or opposed spins."]}, "run_times": {"relaxation_and_ground_state": ["The learned potential PET-MAD, first guess at the structure, which DFT may not use (6 atoms): 11 s on 4 vCPUs (AMD EPYC).", "r²SCAN single point, 8 runs: from 10 s (6 atoms, 288 k-points, light settings) to 21 s (6 atoms, 864 k-points) on 4 vCPUs (AMD EPYC), summing to 2.0 min.", "r²SCAN single point, 2 runs (12 atoms, 144 k-points, spin-polarised, light settings): 13 to 16 s each on 16 vCPUs (AMD EPYC).", "r²SCAN relaxation (6 atoms, 320 k-points, 5 steps): 19 s on 4 vCPUs (AMD EPYC).", "r²SCAN relaxation (6 atoms, 864 k-points, 4 steps): 10 s on 16 vCPUs (AMD EPYC).", "r²SCAN single point with band energies (6 atoms, 420 k-points, bands at 302 k-points): 8 s on 16 vCPUs (AMD EPYC).", "Together these used 23 vCPU-minutes."]}}